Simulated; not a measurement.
{"formula": "SrSn3I8", "space_group": "R-3m", "property": "Mössbauer parameters", "of": {"nucleus": "119Sn"}, "method": {"name": "r²SCAN+rVV10", "program": "dft", "known_error": "In our tests its isomer shifts missed 27 measured ones by 0.12 mm/s on average, and its splittings were typically a quarter off, and too large for tin(II)."}, "notes": ["The parameters are for atoms at rest. Velocities are for the γ ray of 23.87 keV. The splitting has the sign of eQVzz, for the excited level's tabulated quadrupole moment Q of −132 mb (Stone, IAEA, INDC(NDS)-0833, 2021).", "The isomer shift is against CaSnO₃ or SnO₂, from the density at the nucleus by a straight line that is fitted to the measured shifts of 27 sites. How well it ranks similar crystals hasn't been tested.", "Spin–orbit coupling is left out, which can move the gradients at and beside Sn and I. In our tests it moved some heavy elements' by next to nothing, and Bi's in Bi₂Se₃ by over half.", "The remaining notes are on the crystal's structure and ground state.", "The gap of a halide in r²SCAN+rVV10 is typically 25 to 35% too narrow, by our tests.", "With spin–orbit coupling a gap in r²SCAN+rVV10 is usually too narrow, so it needn't be nearer the real one than the gap without."], "values": {"sites": {"Sn": {"isomer_shift_mm_per_s": 4.06, "quadrupole_splitting_mm_per_s": -0.08, "Vzz_1e21_V_per_m2": 0.91, "asymmetry": 0.45, "Vzz_axis": "at 72° to its shortest bond (to I)"}}}, "structure": {"cell": {"a": 9.108, "c": 21.103}, "sites": [["Sr", "3a", 0, 0, 0], ["Sn", "9e", 0.5, 0, 0], ["I", "6c", 0, 0, 0.2466], ["I", "18h", 0.1631, 0.8369, 0.5795]], "relaxed_in": "r²SCAN+rVV10", "starting_structure": "a guess, made by putting other elements into another crystal's structure, and relaxing or resizing it with learned potentials"}, "ground_state": {"method": "r²SCAN+rVV10", "program": "dft", "energy_above_hull_meV_per_atom": 7, "magnetic_order": "none"}, "notes_on_the_results": {"notes": ["By Löwdin's projections, Sn's valence shell holds 1.98 s and 1.66 p electrons, of which the p orbital along the axis of Vzz holds 0.54 electrons, and the two across it 0.56 each on average. These counts move charge from anions to cations, so they compare only between sites with like neighbours, and to about 0.03 electron. In our tests an imbalance of under 0.2 electron followed the gradient poorly. In a few test crystals an s electron was worth about +3.6 mm/s of shift, and a p electron −0.4."]}, "run_times": {"this_property": ["r²SCAN+rVV10 single point with electric field gradients (12 atoms, 80 k-points): 40 s on 4 vCPUs (Intel Xeon).", "r²SCAN+rVV10 single point (12 atoms, 80 k-points): 53 s on 4 vCPUs (Intel Xeon).", "Together these used 6.2 vCPU-minutes."]}}